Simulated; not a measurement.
{"formula": "Li8SnO6", "space_group": "R-3", "property": "Seebeck coefficient against doping and temperature", "of": {"carriers": "electrons"}, "method": {"name": "Boltzmann equation at a constant relaxation time, on r²SCAN's bands with spin–orbit coupling", "program": "The DFT code and BoltzTraP2 26.3.1", "known_error": "In our only tests with gaps over 1 eV in r²SCAN, on three oxides and TiCoSb, whose gaps reach 2.2 eV, it fell short of all 14 measured coefficients, typically by a third."}, "notes": ["BoltzTraP2 interpolated the bands from 165 k-points that symmetry leaves distinct, and misses further points near the edges by about 2 meV.", "Each mass is that of one parabolic band with as many electrons and the same conductivity or Seebeck coefficient.", "The values without an axis are for grains of all orientations side by side.", "While one sign of carrier conducts, the coefficient depends on how the relaxation time changes with energy, and not on its length. The second set of values has scattering in proportion to the density of states, which in doped crystals missed measurements by more, nearly always falling short, and sometimes had the wrong sign.", "The highest power factor is sought among the dopings of 10¹⁷ to 10²¹ per cm³ that give the coefficient the carriers' own sign, and leave the Fermi level within 0.5 eV of the gap.", "Doping only moves the Fermi level in the static crystal's bands, which is crude at 10²¹ per cm³. Phonon drag and polarons are left out, and whether the crystal can be so doped or so heated isn't calculated.", "The remaining notes are on the crystal's structure and ground state.", "The gap in r²SCAN is typically 20 to 30% too narrow, by our tests."], "structure": {"cell": {"a": 5.44, "c": 15.24}, "sites": [["Li", "6c", 0, 0, 0.3449], ["Li", "18f", -0.0195, 0.3552, 0.1205], ["Sn", "3a", 0, 0, 0], ["O", "18f", -0.0125, 0.3039, 0.9188]], "relaxed_in": "r²SCAN", "starting_structure": "a measured one from the Crystallography Open Database"}, "values": {"net_doping_per_cm3": [1e+18, 1e+19, 1e+20, 1e+21], "seebeck_coefficient_microvolt_per_K": {"300 K": [-433, -240, -84, -20], "600 K": [-524, -328, -148, -41], "900 K": [-578, -381, -193, -60]}, "seebeck_coefficient_with_scattering_by_density_of_states_microvolt_per_K": {"300 K": [-382, -194, -55, -6], "600 K": [-473, -278, -105, -13], "900 K": [-524, -328, -144, -21]}, "seebeck_coefficient_by_axis_microvolt_per_K": {"a": {"300 K": [-433, -240, -84, -21], "600 K": [-524, -328, -148, -41], "900 K": [-578, -381, -194, -61]}, "c": {"300 K": [-433, -240, -84, -20], "600 K": [-524, -327, -147, -40], "900 K": [-577, -380, -192, -59]}}, "conductivity_over_relaxation_time_1e18_per_ohm_m_s": {"300 K": [0.044, 0.44, 4.2, 32], "600 K": [0.042, 0.42, 4.0, 32], "900 K": [0.04, 0.4, 3.9, 31]}, "conductivity_over_relaxation_time_by_axis_1e18_per_ohm_m_s": {"a": {"300 K": [0.042, 0.41, 4.0, 31], "600 K": [0.04, 0.4, 3.8, 30], "900 K": [0.038, 0.38, 3.7, 30]}, "c": {"300 K": [0.049, 0.48, 4.6, 35], "600 K": [0.047, 0.46, 4.5, 34], "900 K": [0.044, 0.44, 4.3, 34]}}, "fermi_level_above_the_conduction_band_bottom_eV": {"300 K": [-0.06, 0.0, 0.12, 0.5], "600 K": [-0.19, -0.06, 0.1, 0.49], "900 K": [-0.33, -0.15, 0.06, 0.48]}, "conductivity_mass_in_electron_masses": {"300 K": [0.64, 0.64, 0.67, 0.88], "600 K": [0.67, 0.67, 0.7, 0.89], "900 K": [0.7, 0.7, 0.72, 0.91]}, "seebeck_mass_in_electron_masses": {"300 K": [0.62, 0.63, 0.64, 0.68], "600 K": [0.63, 0.63, 0.64, 0.68], "900 K": [0.64, 0.64, 0.65, 0.68]}, "highest_power_factor_over_relaxation_time_1e10_W_per_m_K2_s": {"300 K": 3.2, "600 K": 8.9, "900 K": 16}, "doping_at_that_power_factor_per_cm3": {"300 K": 4e+19, "600 K": 1e+20, "900 K": 2e+20}, "seebeck_coefficient_at_that_power_factor_microvolt_per_K": {"300 K": -130, "600 K": -135, "900 K": -139}, "gap_of_these_bands_eV": 4.88}, "ground_state": {"method": "r²SCAN", "program": "dft", "energy_above_hull_meV_per_atom": 0, "magnetic_order": "none"}, "notes_on_the_results": {"notes": ["The bands have a gap of 4.88 eV, against a gap of 4.88 eV without spin–orbit coupling.", "Within 0.3 eV of their bottom, the conduction bands have minima at Γ (one valley)."]}, "run_times": {"this_property": ["r²SCAN+SOC single point with band energies, 3 runs (15 atoms, 81 k-points): from 5 s (bands at 3 k-points) to 20 s (bands at 142 k-points) on 16 vCPUs (Intel Xeon), summing to 33 s.", "BoltzTraP2, band interpolation and Boltzmann transport (15 atoms, 11 bands, 165 irreducible k-points): 9 s on 4 vCPUs (AMD EPYC).", "BoltzTraP2, band interpolation and search for valleys (15 atoms, 11 bands, 165 irreducible k-points): 5 s on 4 vCPUs (AMD EPYC).", "Together these used 9.7 vCPU-minutes."]}}